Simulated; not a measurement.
{"formula": "Pd6Si", "space_group": "Cmcm", "property": "electric field gradients and quadrupole couplings", "method": {"name": "r²SCAN", "program": "our DFT code", "known_error": "In our tests on 74 crystals, 83 quadrupole couplings of various elements lay typically 10% from the measured ones, and within 25% four times in five, though small ones can be far off."}, "notes": ["The gradients are for atoms at rest. Vzz is the tensor's principal value of largest size. A coupling is the size of eQVzz/h, for the isotope's tabulated quadrupole moment Q (Stone, IAEA, INDC(NDS)-0833, 2021). A site's number counts its element's sites in the structure's order."], "caution": "Some of these results are doubtful; see the notes after them.", "structure": {"cell": {"a": 7.686, "b": 6.396, "c": 8.407}, "sites": [["Pd", "8e", 0.1813, 0, 0], ["Pd", "8f", 0, 0.3422, 0.0953], ["Pd", "8g", 0.175, 0.7065, 0.25], ["Si", "4c", 0, 0.0201, 0.25]], "relaxed_in": "r²SCAN", "starting_structure": "a calculated one from the Alexandria database"}, "values": {"sites": {"Pd1": {"Vzz_1e21_V_per_m2": 3.8, "asymmetry": 0.32, "Vzz_axis": "along c", "isotope": "105Pd", "quadrupole_coupling_size_MHz": 60.7, "highest_NQR_line_MHz": 17.9}, "Pd2": {"Vzz_1e21_V_per_m2": 2.92, "asymmetry": 0.04, "Vzz_axis": "along its bonds to Pd and Si", "isotope": "105Pd", "quadrupole_coupling_size_MHz": 46.7, "highest_NQR_line_MHz": 14.0}, "Pd3": {"Vzz_1e21_V_per_m2": 6.53, "asymmetry": 0.09, "Vzz_axis": "towards a neighbouring Si", "isotope": "105Pd", "quadrupole_coupling_size_MHz": 104, "highest_NQR_line_MHz": 31.2}, "Si": {"Vzz_1e21_V_per_m2": 1.26, "asymmetry": 0.98}}}, "ground_state": {"method": "r²SCAN", "program": "our DFT code", "energy_above_hull_meV_per_atom": 44, "magnetic_order": "none"}, "notes_on_the_results": {"notes": ["By Löwdin's projections, Pd1's d orbitals hold 9.34 electrons, and dxy + dx²−y² − (dxz + dyz)/2 − dz² is +0.10, with z along the axis of Vzz; Pd2's d orbitals hold 9.35 electrons, and dxy + dx²−y² − (dxz + dyz)/2 − dz² is +0.12, with z along the axis of Vzz; Pd3's d orbitals hold 9.35 electrons, and dxy + dx²−y² − (dxz + dyz)/2 − dz² is +0.16, with z along the axis of Vzz. These counts move charge from anions to cations, so they compare only between sites with like neighbours, and to about 0.03 electron. A positive imbalance makes Vzz more positive, but uneven p orbitals, which aren't counted, often outweigh it.", "The gradient at Pd1, Pd2 and Pd3 is what is left of large parts that cancel. In our repeats of gradients over 0.3 × 10²¹ V/m² that passed our other checks, our DFT code's and VASP's sizes differed by over a quarter at 3 of 36 sites of Pd and 12 of 55 of Pt.", "At Si, a coarser mesh of k-points may change the gradient by up to a quarter, or by 0.04 × 10²¹ V/m² where it is small.", "Where the asymmetry is near 1, Vzz's sign and axis say little."]}, "run_times": {"this_property": ["Our DFT code, r²SCAN single point with electric field gradients, 2 runs (14 atoms): 12 s (500 k-points) and 20 s (960 k-points) on 16 vCPUs (AMD EPYC).", "Our DFT code, r²SCAN single point (14 atoms, 500 k-points): 18 s on 16 vCPUs (AMD EPYC).", "Together these used 13 vCPU-minutes."]}}